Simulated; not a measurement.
{"series": "The size of S on a site of Si in metals", "what_changes": "the host", "about": "These values are gathered from the members' own records, and the series may have further members that aren't given here. A pair of members is compared in the methods that have both. The methods disagree on it if two put it in opposite orders, each by more than any stated margin, and it's otherwise too close to tell if one is within that margin. Signs are counted likewise. A percentage is null where the mean size is within the margin. Agreement between methods doesn't show that they're right.", "quantities": [{"quantity": "the relaxation volume, in Å³", "methods_and_checks": ["Plane-wave PAW DFT, from supercells' stresses, with each method on its own lattice. On about 4×4×4 k-points the main method (PBEsol, or RPBE in Fe, Co and Ni) missed 63 measured volumes of solutes and vacancies in elemental metals by just over 25% of their mean size on average, with every clear sign right, which narrowly fails a mark that was set beforehand. It was worst in iron and for both vacancies that were checked, whose contractions came out about twice the measured ones. No compound was checked. The series' departures from straight lines depend on the k-mesh, and are unsure."], "members": [{"member": "B20 CoSi", "PBEsol": 0.3, "r²SCAN": 0.9, "RPBE": 1.0}, {"member": "C11b MoSi2", "PBEsol": 0.5, "r²SCAN": 1.0, "RPBE": 1.1}, {"member": "C54 TiSi2", "PBEsol": -1.5, "r²SCAN": -0.7, "RPBE": -0.7}, {"member": "fluorite-type CoSi2", "PBEsol": -0.1, "r²SCAN": 0.3, "RPBE": 0.6}, {"member": "fluorite-type NiSi2", "PBEsol": 2.7, "r²SCAN": 4.2, "RPBE": 3.6}, {"member": "orthorhombic NiSi", "PBEsol": 1.2, "r²SCAN": 2.1, "RPBE": 2.1}], "agreement": {"margin": 0.7, "all methods": {"on_each_member's_sign": {"agree": 2, "disagree": 0, "too_close_to_tell": 4}, "on_each_pair's_order": {"agree": 11, "disagree": 0, "too_close_to_tell": 4}}, "r²SCAN against PBEsol": {"on_each_member's_sign": {"agree": 2, "disagree": 0, "too_close_to_tell": 4}, "on_each_pair's_order": {"agree": 11, "disagree": 0, "too_close_to_tell": 4}, "mean_difference": 0.783, "mean_absolute_difference_as_percent_of_the_mean_size": 74.6, "mean_absolute_difference_in_changes_between_members_as_percent_of_their_mean_size": 27.5}, "RPBE against PBEsol": {"on_each_member's_sign": {"agree": 2, "disagree": 0, "too_close_to_tell": 4}, "on_each_pair's_order": {"agree": 11, "disagree": 0, "too_close_to_tell": 4}, "mean_difference": 0.767, "mean_absolute_difference_as_percent_of_the_mean_size": 73.0, "mean_absolute_difference_in_changes_between_members_as_percent_of_their_mean_size": 8.8}}}]}